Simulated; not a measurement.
{"material": "rock-salt MgO with 1 Zr for Mg and 1 Mg vacancy in 16 formula units, in the lowest arrangement found, stress-free", "wanted": "its permittivity, soft modes and gap, as a capacitor's dielectric", "series": ["rock-salt MgO with 1 M for Mg and 1 Mg vacancy in 16 formula units, in the lowest arrangement found, stress-free: M changes", "rock-salt MgO with n times 1 Zr for Mg and 1 Mg vacancy, in the lowest arrangement found, stress-free: the share changes", "rock-salt MgO with 1 Zr for Mg in 16 formula units, made neutral, in the lowest arrangement found, stress-free: what makes it neutral changes"], "method": "Plane-wave PAW DFT in VASP 6.6.1 (a patched build, r10), at 0 K and without spin, in a neutral periodic cell, Mg₁₄ZrO₁₆. It has a cutoff of 600 eV, mostly the GW potentials, a correction for Pulay stress, and 16 k-points, moved a quarter of a step off Γ. The learned potential PET-MAD relaxed all 2 distinct arrangements of the added and missing atoms. It then searched for distortions from 35 shaken starts, and PBEsol relaxed its lowest 2 minima and went on from the lowest. Each functional relaxed the atoms and the lattice itself, and went on downhill wherever a vibration at Γ was unstable, alone or with a strain, whose stiffness was taken from the learned potential. So only distortions with this cell's period were tried. Force constants are by central differences: along all 90 directions in PBEsol, and along the soft and polar ones (6 in r²SCAN+rVV10 and 6 in the LDA) in the others, with PBEsol's between the rest. Optical permittivities and Born charges are by perturbation theory, which VASP doesn't have for meta-GGAs. So each permittivity that is labelled r²SCAN+rVV10 has that functional's structure and forces, but PBEsol's optical part and Born charges on that structure. For fields of 1 MV/cm, the atoms are relaxed at fixed strain under the field's forces on their zero-field Born charges, with the symmetry that the field leaves. Gaps are on a finer mesh through Γ. A hybrid's is for the r²SCAN+rVV10 structure, as PBEsol's gap there plus the hybrid's change from it on a coarse mesh. The dielectric-dependent hybrid is PBE0 with its share of exact exchange set to 1 over PBEsol's mean optical permittivity there.", "definitions": "Permittivities are relative and at fixed strain, for one domain with classical ions at 0 K, and have no part from moving walls, hopping defects or carriers. a, b and c are the conventional axes of the ideal rock-salt structure, as this cell deforms them. Where it shears them, values along a, b and c are along the three perpendicular directions that lie nearest to them. A mean is a third of the trace. A numerical range is for every force constant being 0.1 eV/Å² stiffer or softer, and a permittivity is given as over a value where a direction that carries a dipole is too flat to resolve. The permittivity between two fields is the change in electric displacement over the change in field, each applied to the relaxed cell. An axis's soft mode is the lowest transverse vibration that gives at least a tenth of the ions' permittivity along it, or else the one that gives most. Where several give about a tenth, a slight change in the forces can change which that is. A negative frequency is an imaginary one. A polar distortion is one that allows a polarisation which the ions on their ideal sites wouldn't, and may be only a dopant's off-centring. Shifts are from the nearest ideal sites, less the anions' mean shift. Their polarisation has no part from the electrons, and includes that of the atoms that move around a dopant or vacancy, which isn't ferroelectricity. Space groups hold within 0.012 Å, and coordinations are Hoppe's effective ones. A cell's framework is the bonds of the cations on Mg's sites, up to 1.3 times each one's mean length. The cell counts as its phase while it keeps most of the ideal framework's bonds, gains few others, and keeps roughly its shape, so it may be tilted, distorted, or rebuilt around a dopant.", "known_errors": ["Against measurements, where the first method is judged by marks that were set beforehand. In these checks alone, a cell with any polar distortion counts as having a 1/ε of 0, since none of the measured crystals is ferroelectric.", "1/ε of rock-salt oxides at room temperature, in r²SCAN+rVV10, PBEsol and the LDA: 4 values are off by a mean 20%, 32% and 29%, or with signs −18%, −32% and −27% (mark 20%). That passes.", "1/ε between undoped oxides or their axes, in r²SCAN+rVV10, PBEsol and the LDA: 20 changes are off by 23%, 24% and 26% of their mean size (mark 50%); the sign is right in 20, 20 and 20 of 20 (mark 80%). That passes. Scored again afterwards, with each polar cell's own permittivity: 20 changes are off by 24%, 26% and 26% of their mean size; the sign is right in 20, 19 and 20 of 20.", "1/ε with doping or alloying, in rutile, perovskites and MgO, where Al in rutile has only a sign, in r²SCAN+rVV10, PBEsol and the LDA: 7 changes are off by 132%, 122% and 136% of their mean size (mark 50%); the sign is right in 8, 5 and 7 of 10 (mark 80%). That misses. Scored again afterwards, with each polar cell's own permittivity: 7 changes are off by 62%, 72% and 63% of their mean size; the sign is right in 8, 6 and 7 of 10.", "The permittivity in a field has no check against measurements for such oxides.", "Undoped oxides' soft modes at room temperature, in r²SCAN+rVV10, PBEsol and the LDA: 11 values are off by a mean 17%, 27% and 15%, or with signs −14%, −27% and −9% (mark 15%). That misses.", "Undoped oxides' lattice constants at room temperature, in r²SCAN+rVV10, PBEsol and the LDA: 12 values are off by a mean 0.2%, 0.3% and 1.2%, or with signs −0.2%, −0.3% and −1.2% (mark 0.5%). That passes.", "Undoped oxides' optical permittivity, which for the first method is PBEsol's on its structure, in r²SCAN+rVV10, PBEsol and the LDA: 7 values are off by a mean 15%, 16% and 15%, or with signs 15%, 16% and 15% (mark 10%). That misses.", "Undoped oxides' gaps, mostly optical ones, in HSE06, the dielectric-dependent hybrid, r²SCAN+rVV10, PBEsol and the LDA: 18 values are off by a mean 8%, 6%, 29%, 42% and 40%, or with signs −2.6%, 3.0%, −29%, −42% and −40% (mark 10%); 11 changes are off by 38%, 20%, 38%, 48% and 43% of their mean size (mark 50%); the sign is right in 10, 11, 10, 9 and 10 of 11 (mark 80%). That passes.", "Measured films of about Mg₁₃Be₃O₁₆ have a permittivity of 18 (Lee and others), nearly twice MgO's, which this method misses: r²SCAN+rVV10 gives about 9.6, against MgO's 9.5.", "A finer k-mesh moved a soft mode's force constant by up to 0.1 eV/Å² in rutile, anatase and SrTiO₃, which is about 3% of a permittivity of 100, and 30% of one of 1,000. Equivalent axes can differ by as much. Four cases were repeated whole on finer meshes, which moved their gaps by under 1%.", "In the first 63 repeats in Quantum ESPRESSO, with other potentials, PBEsol's 1/ε differed by a median 3%. Soft crystals differed more: KTaO₃'s permittivity was about 330 here and 2,500 there, and BaO's 109 and 75.", "A doped cell is one arrangement, and not an average over them. So the arrangement, and the cell's shape, can decide the sign of a change, and of a trend with the share.", "The learned potential slightly favours polar forms. Of the first 135 cells that were searched again from another seed, two ended lower, by 1 and 4 meV per formula unit. "], "static_permittivity_along_a_b_c": {"r²SCAN+rVV10": [11.2, 11.2, 11.5], "PBEsol": [11.9, 11.9, 12.2], "LDA": [11.2, 11.2, 11.5]}, "mean_static_permittivity": {"r²SCAN+rVV10": 11.3, "PBEsol": 12.0, "LDA": 11.3}, "optical_permittivity_along_a_b_c": {"PBEsol on the r²SCAN+rVV10 structure": [3.34, 3.34, 3.33], "PBEsol": [3.35, 3.35, 3.34], "LDA": [3.3, 3.3, 3.29]}, "along c (the most polarisable axis in PBEsol)": {"static_permittivity's_numerical_range": {"r²SCAN+rVV10": [11.4, 11.6], "PBEsol": [12.1, 12.4], "LDA": [11.4, 11.6]}, "permittivity_between_fields_of_±1_MV_per_cm": {"r²SCAN+rVV10": 11.5, "PBEsol": 12.2, "LDA": 11.4}, "polarisation_gained_in_each_field_uC_per_cm2": {"r²SCAN+rVV10": [0.93, 0.93], "PBEsol": [0.99, 0.99], "LDA": [0.92, 0.92]}, "energy_stored_in_each_field_J_per_cm3": {"r²SCAN+rVV10": [0.46, 0.46], "PBEsol": [0.5, 0.5], "LDA": [0.46, 0.46]}}, "soft_mode_along_a_b_c_per_cm": {"r²SCAN+rVV10": [268, 268, 287], "PBEsol": [254, 254, 275], "LDA": [267, 267, 286]}, "its_share_of_the_ions'_permittivity": {"r²SCAN+rVV10": [0.13, 0.13, 0.43], "PBEsol": [0.13, 0.13, 0.41], "LDA": [0.13, 0.13, 0.41]}, "the_cell's_lowest_and_highest_optical_vibration_per_cm": {"PBEsol": [176, 681]}, "gap_eV": {"r²SCAN+rVV10": 5.45, "PBEsol": 4.54, "LDA": 4.88, "HSE06": 6.5, "dielectric-dependent hybrid": 7.75}, "dielectric-dependent_hybrid's_share_of_exact_exchange": 0.3, "space_group": {"r²SCAN+rVV10": "I4/mmm", "PBEsol": "I4/mmm", "LDA": "I4/mmm"}, "a_b_c_A": {"r²SCAN+rVV10": [4.217, 4.217, 4.252], "PBEsol": [4.237, 4.237, 4.273], "LDA": [4.19, 4.19, 4.223]}, "angles_deg": {"r²SCAN+rVV10": [90.0, 90.0, 90.0], "PBEsol": [90.0, 90.0, 90.0], "LDA": [90.0, 90.0, 90.0]}, "volume_per_formula_unit_A3": {"r²SCAN+rVV10": 18.91, "PBEsol": 19.18, "LDA": 18.54}, "mean_polar_shift_of_Mg_along_a_b_c_A": {"r²SCAN+rVV10": [0.0, 0.0, 0.0], "PBEsol": [0.0, 0.0, 0.0], "LDA": [0.0, 0.0, 0.0]}, "what_explains_them_in_r²SCAN+rVV10": {"by_element": {"Mg": {"mean_bond_A": 2.1, "shortest_bond_A": 1.976, "coordination": 5.8, "largest_shift_A": 0.14, "mean_PBEsol_born_charge_along_a_b_c_e": [1.99, 1.99, 1.99]}, "Zr": {"mean_bond_A": 2.077, "shortest_bond_A": 2.047, "coordination": 6.0, "largest_shift_A": 0.0, "mean_PBEsol_born_charge_along_a_b_c_e": [4.69, 4.69, 4.51]}, "O": {"largest_shift_A": 0.13, "mean_PBEsol_born_charge_along_a_b_c_e": [-2.03, -2.03, -2.02]}}, "framework's_bonds": {"ideal": 90, "lost": 0, "new": 0}, "valence_edge": {"over_the_mean_potential_at_the_oxygen_cores_eV": 121.42, "elements'_shares": {"O": 0.97}}, "conduction_edge": {"over_the_mean_potential_at_the_oxygen_cores_eV": 126.87, "elements'_shares": {"Zr": 0.76, "O": 0.23}}}, "changes": {"from": "rock-salt MgO, stress-free", "1000 over the mean static permittivity": {"r²SCAN+rVV10": -17.1, "PBEsol": -16.0, "LDA": -17.5, "methods_agree_on_the_sign": "yes"}, "the permittivity between fields of ±1 MV/cm along the most polarisable axis": {"r²SCAN+rVV10": 2.03, "PBEsol": 2.1, "LDA": 2.0, "methods_agree_on_the_sign": "yes"}, "the gap, in eV": {"r²SCAN+rVV10": -0.3, "PBEsol": -0.11, "LDA": -0.16, "HSE06": -0.16, "dielectric-dependent hybrid": -0.36, "methods_agree_on_the_sign": "yes"}}, "r²SCAN+rVV10_structure": {"cell_A": [[4.217, 4.217, 4.252], [4.217, 4.217, -4.252], [-4.217, 4.217, -4.252]], "fractional_positions": {"Mg": "0.2385 0.0100 0.7515; 0.9871 0.2615 0.2485; 0.0000 0.0000 0.0000; 0.2382 0.2618 0.9763; 0.0129 0.7385 0.7515; 0.4900 0.2615 0.7515; 0.2385 0.5129 0.2485; 0.2382 0.7382 0.5000; 0.7615 0.9900 0.2485; 0.7618 0.2618 0.5000; 0.7615 0.4871 0.7515; 0.5100 0.7385 0.2485; 0.5000 0.5000 0.0000; 0.7618 0.7382 0.0237", "Zr": "0.5000 0.0000 0.5000", "O": "0.0000 0.0000 0.5000; 0.0000 0.2342 0.7658; 0.0000 0.5000 0.0000; 0.5000 0.0000 0.0000; 0.2518 0.0000 0.2518; 0.5000 0.5000 0.5000; 0.0000 0.7658 0.2342; 0.2658 0.5000 0.7658; 0.2593 0.2407 0.5000; 0.5000 0.2482 0.2518; 0.7482 0.0000 0.7482; 0.5000 0.7518 0.7482; 0.2500 0.7500 0.0000; 0.7342 0.5000 0.2342; 0.7500 0.2500 0.0000; 0.7407 0.7593 0.5000"}}, "run_times": ["a search with the learned potential PET-MAD (31 atoms): 47 s on 16 vCPUs (Intel Xeon).", "PBEsol relaxation in VASP, 3 runs (31 atoms): 83 to 90 s each on 32 vCPUs (AMD EPYC, Intel Xeon).", "PBEsol forces on displaced atoms in VASP, 2 runs (31 atoms): 285 to 473 s each on 32 vCPUs (AMD EPYC).", "r²SCAN+rVV10 relaxation in VASP (31 atoms): 501 s on 32 vCPUs (AMD EPYC).", "PBEsol permittivity and Born charges by perturbation theory in VASP, 2 runs (31 atoms): 437 to 883 s each on 32 vCPUs (AMD EPYC, Intel Xeon).", "r²SCAN+rVV10 forces on displaced atoms in VASP, 2 runs (31 atoms): 550 to 696 s each on 32 vCPUs (AMD EPYC, Intel Xeon).", "r²SCAN+rVV10 relaxation under constant forces in VASP (31 atoms): 411 s on 32 vCPUs (AMD EPYC).", "r²SCAN+rVV10 levels on a fine mesh in VASP (31 atoms): 221 s on 32 vCPUs (AMD EPYC).", "PBEsol relaxation under constant forces in VASP (31 atoms): 93 s on 32 vCPUs (Intel Xeon).", "PBEsol levels on a fine mesh in VASP, 2 runs (31 atoms): 80 to 118 s each on 32 vCPUs (AMD EPYC, Intel Xeon).", "LDA relaxation in VASP (31 atoms): 128 s on 32 vCPUs (Intel Xeon).", "LDA forces on displaced atoms in VASP (31 atoms): 195 s on 32 vCPUs (AMD EPYC).", "LDA permittivity and Born charges by perturbation theory in VASP (31 atoms): 312 s on 32 vCPUs (Intel Xeon).", "LDA relaxation under constant forces in VASP (31 atoms): 78 s on 32 vCPUs (AMD EPYC).", "LDA levels on a fine mesh in VASP (31 atoms): 129 s on 32 vCPUs (AMD EPYC).", "HSE06 single point in VASP (31 atoms): 682 s on 32 vCPUs (Intel Xeon).", "dielectric-dependent hybrid single point in VASP (31 atoms): 634 s on 32 vCPUs (Intel Xeon)."]}